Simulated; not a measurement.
{"formula": "CsCuHgF6", "space_group": "Imma", "property": "magnetic ordering temperature, exchange couplings and magnons", "method": {"name": "r²SCAN fit to collinear orders' energies, with a classical Monte Carlo", "program": "The DFT code and UppASD 6.0.2", "known_error": "Our tests had too few crystals with such spins to give its error."}, "notes": ["The couplings are from the energies of collinear orders, with the relaxed crystal held. 13 runs were made, in cells of up to 36 atoms. The k-meshes have 18 to 27 points.", "The Curie–Weiss temperature is much rougher than an ordering temperature, and can have the wrong sign where couplings compete.", "With the same couplings, quantum spins S would have mean-field and Curie–Weiss temperatures (S + 1)/S times as large as these classical ones.", "The values leave out spin–orbit coupling.", "The remaining notes are on the crystal's structure and ground state.", "r²SCAN can choose the wrong magnetic order, or give one to a crystal that really has none."], "caution": "Some of these results are doubtful; see the notes after them.", "values": {"neel_temperature_K": null}, "structure": {"cell": {"a": 7.475, "b": 7.714, "c": 10.282}, "sites": [["Cs", "4e", 0, 0.25, 0.5997], ["Cu", "4c", 0.25, 0.25, 0.25], ["Hg", "4a", 0, 0, 0], ["F", "4e", 0, 0.25, 0.228], ["F", "4e", 0, 0.25, 0.8967], ["F", "16j", 0.2384, 0.0781, 0.3793]], "relaxed_in": "r²SCAN", "starting_structure": "a calculated one from the Alexandria database"}, "ground_state": {"method": "r²SCAN", "program": "dft", "energy_above_hull_meV_per_atom": 0, "magnetic_order": "antiferromagnetic"}, "notes_on_the_results": {"notes": ["This fit gave KCuF₃ five times its measured temperature, so with spins on Cu none of the figures below is given as a value.", "They are fitted to E = −Σ J e·e over pairs of unit vectors, so a positive J favours parallel spins. There are 5 couplings, out to 7.5 Å, which take in those of longer bonds. Of the couplings, 1 is too small to tell from none, and taken as none. The fit misses the energies by 0.06 meV per spin, where those energies span 160 meV per spin. The spins are Cu 2.0 μB, by the orders' net moments.", "The chief couplings in meV, each with the first atom's number of such neighbours and how their spins lie: Cu–Cu −79.6 (2 at 3.74 Å, opposed), −0.9 (4 at 6.43 Å, opposed), −0.19 (4 at 7.43 Å, parallel), −4.7 (2 at 7.47 Å, parallel).", "All of one atom's couplings add up to: Cu +152 meV. In such a sum each counts as positive where it favours this order. In the model, parallel spins lie 163 meV per spin above this order, with the structure held.", "In the model this order is stable against every small turn, so no spiral, canting or other order lies lower.", "In a classical Monte Carlo (UppASD) it orders at 101 K, against 590 K in mean field. Its couplings of over a twentieth of the strongest join the spins only into chains. The Monte Carlo's figure then rests on what little holds the order together, and on the shape of the sample that was simulated, so it isn't given as a value. Whether and where the real crystal orders would also depend on quantum fluctuations and on the anisotropy, which is left out. The Curie–Weiss temperature is −669 K for these classical spins.", "Magnons, by UppASD's linear spin-wave theory without anisotropy: their band is 145 meV wide, and long waves travel at 80 km/s in the fastest direction and 13 in the slowest.", "The remaining notes are on the crystal's structure and ground state.", "Without a U, the gap in r²SCAN of a compound with moments on an open d shell can be several times too narrow."]}, "run_times": {"this_property": ["r²SCAN single point, 2 runs (18 atoms, 3×3×3 k-mesh, spin-polarised): 10 to 24 s each on 4 vCPUs (Intel Xeon).", "r²SCAN single point, 11 runs (36 atoms, spin-polarised): from 11 s to 30 s (both of those: 18 k-points) on 16 vCPUs (Intel Xeon), summing to 3.5 min.", "UppASD, classical Heisenberg Monte Carlo temperature scan with the model's ground state and spin waves (2 spins and 12 couplings per cell, supercells of some thousands of spins): 15 s on 16 vCPUs (Intel Xeon).", "Together these used 62 vCPU-minutes."]}}